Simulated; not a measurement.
{"formula": "YIrZn4", "space_group": "F-43m", "property": "relaxed structure and formation energy", "method": {"name": "r²SCAN", "program": "dft", "known_error": "On alloys and other crystals with few anions or none in our tests, it missed measured formation enthalpies by 0.05 eV per atom and volumes by 1.5% on average. Its competing phases and elements may have used any of our builds. Put on one zero, their energies agreed within 0.13 meV per atom in nine of ten, but about one magnetic run in fifty ended in another state."}, "notes": ["A learned potential took the relaxation's first steps, and DFT finished it. No distortion of lower symmetry was looked for, except any that an order of spins or orbitals brings, so the crystal may be unstable against one.", "The values with spin–orbit coupling rest on a further run, with no atom moved. All the others leave it out.", "The hull is built from a list of measured and predicted phases of these elements, in the same method. Most of those were relaxed by a learned potential and then loosely by DFT, which in a few left the potential's cell as it was.", "In our tests the cohesive energies of 22 transition metals missed by 0.4 eV per atom on average, and a compound carries its elements' errors in proportion.", "The formation energy is relative to hcp Y (ferromagnetic in r²SCAN, unlike the real metal; the moments lower that metal by about 40 meV per Y atom), fcc Ir and hcp Zn.", "Our list of phases has no other structure of this formula, so none was compared.", "In an intermetallic compound, boride, carbide or silicide of a transition metal, the gap in r²SCAN can be too wide as well as too narrow."], "structure": {"cell": {"a": 7.156}, "sites": [["Y", "4a", 0, 0, 0], ["Ir", "4c", 0.25, 0.25, 0.25], ["Zn", "16e", 0.6238, 0.6238, 0.6238]], "relaxed_in": "r²SCAN", "before_relaxation": {"source": "a calculated one from the Alexandria database", "space_group": "F-43m", "cell": {"a": 7.236}, "sites": [["Y", "4a", 0, 0, 0], ["Ir", "4c", 0.25, 0.25, 0.25], ["Zn", "16e", 0.6239, 0.6239, 0.6239]]}}, "values": {"formation_energy_eV_per_atom": -0.487, "energy_above_hull_meV_per_atom": 0, "cohesive_energy_eV_per_atom": 3.34, "band_gap_eV": 0.84, "gap_is_direct": false, "least_direct_gap_eV": 1.01, "density_g_per_cm3": 9.84, "volume_Å3_per_atom": 15.27, "magnetic_order": "none", "formation_energy_with_spin_orbit_eV_per_atom": -0.481, "band_gap_with_spin_orbit_eV": 0.89, "least_direct_gap_with_spin_orbit_eV": 0.99, "dimensions_of_bonding": 3, "is_polar": false, "nearest_neighbours_Å": {"Zn–Zn": 2.51, "Ir–Zn": 2.96, "Y–Zn": 2.97}, "neighbours": {"Y": "12 Zn at 2.97 Å and 4 Ir at 3.10 Å", "Ir": "12 Zn at 2.96 Å and 4 Y at 3.10 Å", "Zn": "6 Zn (3 at 2.51 and 3 at 2.55 Å), 3 Ir at 2.96 Å and 3 Y at 2.97 Å [icosahedron]"}, "lowest_mixture_of_other_formulas": [{"formula": "Y3Zn22", "space_group": "I4_1/amd", "share_of_atoms": 0.5, "formation_energy_eV_per_atom": -0.3, "structure_is_by_analogy": true}, {"formula": "YIr2Zn3", "space_group": "P6/mmm", "share_of_atoms": 0.36, "formation_energy_eV_per_atom": -0.575, "structure_is_by_analogy": true}, {"formula": "YIrZn", "space_group": "Pnma", "share_of_atoms": 0.14, "formation_energy_eV_per_atom": -0.75, "structure_is_by_analogy": true}], "energy_above_that_mixture_meV_per_atom": -25}, "notes_on_the_results": {"notes": ["The relaxed crystal is itself among the listed phases, one from Alexandria.", "No moments survive from a start with parallel spins.", "The band gap is indirect, from W to X. The least direct gap lies at W."]}, "run_times": {"relaxation_and_ground_state": ["The learned potential PET-MAD, first guess at the structure, which DFT may not use (6 atoms): 14 s on 4 vCPUs (AMD EPYC).", "r²SCAN single point, 3 runs (6 atoms): from 3 s (432 k-points) to 6 s (5×5×5 k-mesh, spin-polarised) on 4 vCPUs (AMD EPYC), summing to 13 s.", "r²SCAN relaxation (6 atoms, 5×5×5 k-mesh, 5 steps): 6 s on 4 vCPUs (AMD EPYC).", "r²SCAN single point with band energies, 2 runs (6 atoms, 5×5×5 k-mesh): 5 s (bands at 6 k-points) and 6 s (bands at 30 k-points) on 4 vCPUs (AMD EPYC).", "r²SCAN+SOC single point with band energies (6 atoms, 4×4×4 k-mesh, bands at 8 k-points): 8 s on 4 vCPUs (AMD EPYC).", "Together these used 3.5 vCPU-minutes."]}}